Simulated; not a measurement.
{"formula": "Pt2ZnAl2", "space_group": "P-3m1", "property": "Bader charges", "method": {"name": "r²SCAN, with Bader's analysis of the density", "program": "our DFT code", "known_error": "In our tests on over 100 crystals, our DFT code's and VASP's mean charges of an element differed by 0.01 e in the median, and by about 0.3 e at most, in perchlorates, where our DFT code's match a calculation with all the electrons."}, "notes": ["A Bader charge is not an oxidation state: in a salt it's usually smaller, and in an alloy it also counts how the atoms share the space.", "Our own script averages the atoms' charges, and gives any maximum of the density on a bond between two like atoms of a non-metal or metalloid to those atoms.", "Electrons between the atoms, as in an electride, count as an atom's unless the density has a maximum there.", "The values leave out spin–orbit coupling."], "values": {"mean_charges_e": {"Pt": -2.34, "Zn": 0.55, "Al": 2.07}, "mean_basin_volumes_Å3": {"Pt": 27.9, "Zn": 11.6, "Al": 6.2}}, "structure": {"cell": {"a": 4.198, "c": 5.225}, "sites": [["Pt", "2d", "1/3", "2/3", 0.1757], ["Zn", "1a", 0, 0, 0], ["Al", "2d", "1/3", "2/3", 0.6517]], "relaxed_in": "r²SCAN", "starting_structure": "a calculated one from the Alexandria database"}, "ground_state": {"method": "r²SCAN", "program": "our DFT code", "energy_above_hull_meV_per_atom": 20, "magnetic_order": "none"}, "run_times": {"this_property": ["Our DFT code, r²SCAN single point with Bader charges (5 atoms, 1,152 k-points): 13 s on 4 vCPUs (AMD EPYC)."]}}